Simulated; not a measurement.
{"formula": "CsCrP2O2Se4S", "space_group": "C2", "property": "orbital make-up of the electronic states", "method": {"name": "r²SCAN+rVV10, with Löwdin's projections of the states", "program": "our DFT code", "known_error": "In our tests on 61 crystals, our DFT code and VASP agreed within 0.05 eV on a centre and 1 point on a share nine times in ten, but another choice of orbitals often changes a share by 10 to 60% of itself, and typically moves a centre by 0.1 eV, or by 0.3 for an early metal's d and 0.7 for a metal's p."}, "notes": ["Our DFT code projects the states on free atoms' orbitals, made orthogonal by Löwdin's method, and our own script averages over energy, so counts and shares are approximate.", "A shell's centre is the mean energy of the middle 80% of its filled states, over all its element's atoms, and its marks are the means around their 10% and 90% points. Its count includes its share of the bonds, so a formally empty shell has one too.", "What a shell has below the lowest energy that is counted, as in the 2s bands of N, O and F, is left out, so its count can be short.", "Energies are from the valence-band top, and states are counted down to −12 eV, or −17 for Cs 5p. A shell may have gaps between its marks, so its centre is a mean and needn't be a level. Weight in a distant band can pull a mark far out, and the centre too.", "The shares of the highest filled and the lowest empty state are means over any states that are degenerate with them. Those within 0.3 eV can differ, since a flatter band nearby can outweigh that state.", "The rest of the states lies in shells that aren't named, such as most elements' outer s, or in no orbital, as between the atoms. Most metals' empty p shells aren't projected on, so their neighbours' counts and shares take in part of that weight.", "The empty d shell of Cs isn't projected on, so the other atoms' shares take in part of that weight.", "These states are calculated without spin–orbit coupling, which would split Cs 5p and Se 4p.", "The remaining notes are on the crystal's structure and ground state.", "Without a U, the gap in r²SCAN+rVV10 of a compound with moments on an open d shell can be several times too narrow.", "r²SCAN+rVV10 can choose the wrong magnetic order, or give one to a crystal that really has none."], "caution": "The crystal's structure or ground state is in some doubt; see the notes after the results.", "structure": {"cell": {"a": 9.237, "b": 13.642, "c": 4.226, "beta": 93.69}, "sites": [["Cs", "2a", 0, 0, 0], ["Cr", "2b", 0, 0.7389, 0.5], ["P", "4c", 0.2085, 0.29, 0.3051], ["O", "4c", 0.1558, 0.8428, 0.5298], ["Se", "4c", 0.1224, 0.417, 0.9758], ["Se", "4c", 0.1849, 0.6648, 0.9242], ["S", "2b", 0, 0.2383, 0.5]], "relaxed_in": "r²SCAN+rVV10", "starting_structure": "a calculated one from the Open Quantum Materials Database"}, "values": {"filled_shells": {"Cs 5p": {"electrons_per_atom": 6.0, "centre_eV": -9.29, "lower_mark_eV": -9.7, "upper_mark_eV": -8.9}, "Cr 3d": {"electrons_per_atom": 4.5, "centre_eV": -1.67, "lower_mark_eV": -4.8, "upper_mark_eV": -0.5}, "P 3p": {"electrons_per_atom": 1.9, "centre_eV": -5.92, "lower_mark_eV": -7.8, "upper_mark_eV": -1.9}, "O 2p": {"electrons_per_atom": 4.9, "centre_eV": -5.73, "lower_mark_eV": -8.5, "upper_mark_eV": -3.0}, "Se 4p": {"electrons_per_atom": 4.2, "centre_eV": -3.49, "lower_mark_eV": -6.7, "upper_mark_eV": -1.5}, "S 3p": {"electrons_per_atom": 4.5, "centre_eV": -3.39, "lower_mark_eV": -7.7, "upper_mark_eV": -1.5}}, "shares_within_0.3_eV_of_the_valence_band_top_percent": {"Se 4p": 33, "P 3p": 15, "S 3p": 14, "O 2p": 9, "Cr 3d": 9, "the rest": 22}, "shares_within_0.3_eV_of_the_conduction_band_bottom_percent": {"Se 4p": 37, "S 3p": 14, "P 3p": 11, "Cr 3d": 9, "O 2p": 5, "the rest": 24}, "shares_of_the_highest_filled_state_percent": {"Se 4p": 36, "P 3p": 13, "S 3p": 12, "O 2p": 9, "Cr 3d": 9, "the rest": 21}, "shares_of_the_lowest_empty_state_percent": {"Se 4p": 38, "S 3p": 17, "P 3p": 10, "Cr 3d": 6, "O 2p": 3, "the rest": 25}}, "ground_state": {"method": "r²SCAN+rVV10", "program": "our DFT code", "energy_above_hull_meV_per_atom": 377, "magnetic_order": "antiferromagnetic"}, "notes_on_the_results": {"notes": ["The highest energy at which Cs 5p holds most of the states is −8.98 eV, and the next band begins 1.20 eV above that.", "The remaining notes are on the crystal's structure and ground state.", "The crystal's relaxation moved far from the starting structure.", "Started from a learned potential's guess instead, DFT relaxes the crystal into another form, with space group C2 and 25.01 Å³ per atom, which is 192 meV per atom lower, and which the energy above the hull doesn't count."]}, "run_times": {"this_property": ["Our DFT code, r²SCAN+rVV10 single point with density of states (22 atoms, 80 k-points, 576-point k-mesh for the density of states, spin-polarised): 9.9 min on 16 vCPUs (Intel Xeon)."]}}